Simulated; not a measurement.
{"film": "amorphous In–Ga–Zn oxide (In:Ga:Zn = 2:1:1)", "defect": "one added H", "series": "Added H atoms in amorphous In–Ga–Zn oxide (In:Ga:Zn = 2:1:1), from site to site", "method": "Plane-wave PAW DFT in our DFT code, at the one k-point (¼, ¼, ¼) and at the film's own fixed lattice. r²SCAN found the structures, with the middle of a smooth cutoff at 330 eV in the searches and then at 540 eV. HSE06, DD-PBE0 and HISS are single points at those structures, at 510 eV. DD-PBE0 has 1/ε∞ = 0.267 of exact exchange, by the film's calculated ε∞, and HISS is a double range-separated hybrid. An even number of electrons was relaxed without spin, and then tested for a lower magnetic state in r²SCAN, but in the hybrids only at saddles with a narrow gap. \"HSE06, relaxed\" is no single point, but has each structure converged again in HSE06. At each charge DFT relaxed starting structures about the site, and for a full shell that stayed there a learned potential proposed more. The lowest form at the site was taken, which needn't be the lowest in the cell. Where hops were searched, it then settled, step by step, into any lower minimum that it reaches with its electrons kept, either over less than 0.2 eV or, if that minimum is no hop away, by a way no higher than its lowest hop. Values are for the settled form unless they say otherwise. H was searched throughout one sphere, of radius 3.5 Å about an O, so its forms lie at different places. At +1 it's a hydroxyl. At −1 it was searched as H⁻ on metal, and separately as a hydroxyl beside two electrons that metals trap within 4.2 Å of the H, and a level takes the lower of those in each method unless it says otherwise. That second search mostly began by drawing two metals together as the O between them made way. It had no learned potential, hops or settling, so how fast its form arises is unknown, and charge 0 wasn't started from it. A hop moves an O or H by over 1.5 Å to another site, or changes what an H is bonded to. It keeps any trapped electrons at every minimum and saddle on its way, and in r²SCAN has a barrier back of at least 0.15 eV. Its barrier is r²SCAN's highest saddle over the start, with no zero-point energy or correction for images. Where it has several, those within 0.1 eV of that one were tested too, and some lower ones, as where its prefactor is large. Its rate adds the waiting time over any of them that lengthens the wait by a quarter or more in some method. An untested one may still be the slowest. A rate is along that one way, and counts no time in any minimum but the start. A hop's end may fall further. A single hop may be undone, so these aren't the activation energies of diffusion. Climbing-image nudged elastic bands (NEBs) ran towards the likeliest neighbouring minima. A saddle was sought at each hump, and any that converged was relaxed down both sides, until saddles, or NEBs with no hump, joined the two ends, or a few rounds had run. The lowest hops found are given, with each sort of end in turn. Rates are from harmonic transition-state theory with quantum modes and no thermal expansion, times Skodje and Truhlar's tunnelling factor for a parabolic barrier. A prefactor is one saddle's rate divided by exp(−barrier/kT), so it includes the zero-point energy, which the barrier leaves out. Every method's rate has r²SCAN's prefactor, in which any other mode within 15 cm⁻¹ of zero counts as 15. The modes are the whole cell's, at the lower cutoff. Structures and charges are r²SCAN's. In, Ga and Zn count as bonded to O within 2.65, 2.35 and 2.5 Å, and to H within 2.45, 2.2 and 2.25. A bond to O is broken or made if it passes that by 0.15 Å on both sides. Coordinates are in Å from the O, the vacant site, the H or the middle of two H.", "film's_making": "The film is modelled by 8 cubic, periodic and stoichiometric cells of 171 atoms, with no surface and no hydrogen of their own. A learned potential cooled each from a melt, at 10 K/ps from 1,900 to 700 K, at no pressure. r²SCAN relaxed the cells to zero pressure, though a cube keeps a shear stress of about 1 GPa, and aged them: it put a vacancy (neutral, and +2) or a proton at each O, or a hydride beside each metal atom, relaxed, undid that and relaxed again, and kept any form that was over 0.04 eV lower with no O–O or metal–metal bond. A wider search can still find lower ones. A sputtered or ALD film isn't made so, and its structure may differ.", "known_errors": "At 34 sites r²SCAN's search was repeated with twice the effort and another seed. Of their 50 lowest barriers, 37 stayed within 0.05 eV. The rest moved by a median of 24%, and three several-fold, mostly as the defect began in another form. At the full cutoff and with opposite finite differences, 12 hops' r²SCAN prefactors moved by 0.08 of a decade (root mean square; 20%), but the harmonic approximation itself wasn't tested. Converged again in cells eight times as large, in r²SCAN at the lower cutoff, 61 barriers moved by 0.10 eV (root mean square; 12% of their mean), and most where the defect rearranges the film widely. Nine more had saddles whose filled level lay over r²SCAN's conduction edge or within 0.3 eV of it, and at least four of those ionised. Even with their electrons kept at the defect, the nine fell by 25% on average (17% in HSE06 at those structures), and two by over 75%. At the same structures, 31 r²SCAN barriers differed in VASP by 0.05 eV (root mean square; 6%). Against the RPA at the same structures, 36 barriers of defects with H were on average 12% lower in r²SCAN, and 7 to 8% in HSE06 and DD-PBE0, while HISS's scattered by 12%. For 24 of bare vacancies, the root mean square difference was 5% in HSE06 and DD-PBE0, 10% in r²SCAN and 14% in HISS. ", "lab_check": "We found no measurement of single hops in a film, or of H⁻'s, so only H⁺'s long-range diffusion was tested. For H⁺ in crystalline In₂O₃, HSE06's diffusivity at 450 °C was 6 times the measured one, within our bar of 30 times, but its activation energy was 44% (0.21 eV) too high, which misses our bar of 25%. In amorphous InGaZnO₄, HSE06's diffusivity (a geometric mean of eight cells) was off from four measured ones by a factor of 12 (from the logarithms' root mean square), within the bar of 30, being about 12 times too low at 100 °C and 19 times too high at 400. Its activation energy was 54% (0.44 eV) over the slope through those four, which misses the bar of 25%, and the other methods' were 46 to 68% over. The search was widened after the first comparison, in which HSE06 had a factor of 14 and 61%. The four are from one study, by way of a later paper's figure, of films rich in H whose ratio we took to be 1:1:1, and don't lie on one line: deuterium's slope up to 200 °C is 0.89 eV, and H's from 300 °C is 1.29. In crystalline ZnO, where we set no bar as measured slopes disagree, HSE06's diffusivity at 300 °C was about 85 times two measured ones, which traps may lower. Models of films' anneals and transistors' drift that were built on like calculations have missed their tests against measurements.", "cell": {"atoms": "In36 Ga18 Zn18 O99", "side_Å": 13.0, "film's_density_g/cm³": 6.1}, "site": "cell 4, site 159, an O that was chosen at random, apart from its cell's others", "charges": [{"charge": "+1", "start": {"hydrogen_is": "a hydroxyl", "hydrogen": [{"nearest_O_Å": 0.985, "next_O_Å": 1.73, "between_those_O_Å": 2.71, "nearest_O's_metals": "Zn at 1.98 Å (5 O), In at 2.06 Å (5 O)", "Bader_charge_e": 0.6}]}, "search": "16 relaxations at neighbouring places, 30 NEBs and 44 saddles", "hops": [{"hop": "the proton moves to another O", "saddles_on_the_way": 2, "at_the_highest": "H turns on its O", "H_moves_Å": [3.17], "film's_change": {"furthest_move": "O by 0.94 Å", "move_over_0.5_Å": "2 O, 1 Zn and 1 In", "bonds_broken": "1 Zn–O", "bonds_made": "1 In–O"}, "saddle": {"its_unstable_mode_moves_most": "H", "hydrogen": [{"nearest_O_Å": 0.979, "next_O_Å": 2.02, "between_those_O_Å": 2.78, "nearest_O's_metals": "Zn at 2.03 Å (5 O), In at 2.11 Å (5 O), In at 2.60 Å (5 O)", "Bader_charge_e": 0.56}], "atoms_within_3.5_Å_of_the_moving_H_xyz": "H 0.00 0.00 0.00; O 0.01 -0.27 -0.94; Zn 1.25 -1.57 0.02; O 0.13 -1.01 1.74; In -1.76 0.87 -1.03; O -2.19 0.17 0.92; O -0.42 2.45 -0.18; In -0.97 0.75 2.58; In -1.25 -2.42 -1.71; O 2.45 2.08 -0.28; O 0.43 -3.10 -0.83; O 2.82 -1.26 -1.17; O 0.95 1.36 2.86; In -1.37 -2.53 1.79; Zn 3.35 0.48 -0.74; O -2.56 -0.85 -2.22", "imaginary_wavenumber_cm⁻¹": 259}, "end": {"hydrogen_is": "a hydroxyl", "hydrogen": [{"nearest_O_Å": 0.997, "next_O_Å": 1.74, "between_those_O_Å": 2.71, "nearest_O's_metals": "Zn at 2.09 Å (5 O), In at 2.12 Å (5 O), In at 2.28 Å (5 O)", "Bader_charge_e": 0.6}]}, "end_over_the_start_eV": {"r²SCAN": 0.61, "HSE06": 0.61, "DD-PBE0": 0.61, "HISS": 0.6, "HSE06, relaxed": 0.62}, "barrier_eV": {"r²SCAN": 0.8, "HSE06": 0.79, "DD-PBE0": 0.78, "HISS": 0.75, "HSE06, relaxed": 0.8}, "barrier's_range_across_methods": {"eV": 0.05, "percent_of_their_mean": 6}, "zero-point_change_eV": -0.01, "other_saddles_that_slow_it": [{"over_r²SCAN's_highest_eV": {"r²SCAN": -0.04, "HSE06": -0.02, "DD-PBE0": 0.0, "HISS": 0.06}, "imaginary_wavenumber_cm⁻¹": 718, "zero-point_change_eV": -0.1, "prefactor_THz": {"100 °C": 40.0, "250 °C": 16.0, "400 °C": 10.0}}], "rates": {"100 °C": {"prefactor_THz": 10.0, "log10_of_the_rate_per_second": {"r²SCAN": 2.1, "HSE06": 2.3, "DD-PBE0": 2.3, "HISS": 2.4, "HSE06, relaxed": 2.2}, "range_in_decades": 0.3, "H's_rate_over_D's": 1.4}, "250 °C": {"prefactor_THz": 11.0, "log10_of_the_rate_per_second": {"r²SCAN": 5.2, "HSE06": 5.3, "DD-PBE0": 5.3, "HISS": 5.2, "HSE06, relaxed": 5.2}, "range_in_decades": 0.1, "H's_rate_over_D's": 1.5}, "400 °C": {"prefactor_THz": 12.0, "log10_of_the_rate_per_second": {"r²SCAN": 6.9, "HSE06": 6.9, "DD-PBE0": 6.9, "HISS": 6.8, "HSE06, relaxed": 6.8}, "range_in_decades": 0.1, "H's_rate_over_D's": 1.5}}, "notes": ["Its rates, and H's over D's (in r²SCAN), count the other saddle given too, while the barrier and the prefactor beside them are those of r²SCAN's highest alone. A height over it is from single points at both saddles, as the search left them, with spin tested only at a narrow gap. Relaxed HSE06 takes HSE06's."]}, {"hop": "the proton moves to another O", "saddles_on_the_way": 2, "at_the_highest": "H turns on its O", "H_moves_Å": [3.97], "film's_change": {"furthest_move": "O by 0.71 Å", "move_over_0.5_Å": "1 O and 2 In", "bonds_broken": "1 In–O", "bonds_made": "2 In–O"}, "saddle": {"its_unstable_mode_moves_most": "H", "hydrogen": [{"nearest_O_Å": 0.968, "next_O_Å": 2.74, "between_those_O_Å": 3.49, "nearest_O's_metals": "Ga at 1.90 Å (4 O), In at 2.24 Å (5 O)", "Bader_charge_e": 0.56}], "atoms_within_3.5_Å_of_the_moving_H_xyz": "H 0.00 0.00 0.00; O 0.60 0.05 -0.76; Ga -0.12 -1.30 -1.89; O -0.75 -1.99 1.73; In 0.45 1.99 1.88; In 2.78 0.21 -0.29; O -1.95 -0.99 -2.09; O -0.34 -2.86 -0.96; O 2.27 2.10 0.75; In -2.31 -0.70 2.14; In 1.27 -3.05 0.28; O 2.66 -1.84 -0.79; O -2.27 1.71 -1.80; O -0.94 3.11 0.94; O -1.05 0.96 3.09", "imaginary_wavenumber_cm⁻¹": 261}, "end": {"hydrogen_is": "a hydroxyl", "hydrogen": [{"nearest_O_Å": 1.026, "next_O_Å": 1.6, "between_those_O_Å": 2.62, "nearest_O's_metals": "Ga at 1.89 Å (4 O), In at 2.21 Å (5 O)", "Bader_charge_e": 0.62}]}, "end_over_the_start_eV": {"r²SCAN": 0.39, "HSE06": 0.37, "DD-PBE0": 0.37, "HISS": 0.36, "HSE06, relaxed": 0.36}, "barrier_eV": {"r²SCAN": 0.88, "HSE06": 0.82, "DD-PBE0": 0.82, "HISS": 0.77, "HSE06, relaxed": 0.83}, "barrier's_range_across_methods": {"eV": 0.11, "percent_of_their_mean": 13}, "zero-point_change_eV": 0.01, "other_saddles_that_slow_it": [{"over_r²SCAN's_highest_eV": {"r²SCAN": -0.13, "HSE06": -0.06, "DD-PBE0": -0.05, "HISS": 0.04}, "imaginary_wavenumber_cm⁻¹": 81, "zero-point_change_eV": -0.05, "prefactor_THz": {"100 °C": 26.0, "250 °C": 17.0, "400 °C": 13.0}}], "rates": {"100 °C": {"prefactor_THz": 2.8, "log10_of_the_rate_per_second": {"r²SCAN": 0.6, "HSE06": 1.3, "DD-PBE0": 1.4, "HISS": 1.9, "HSE06, relaxed": 1.2}, "range_in_decades": 1.3, "H's_rate_over_D's": 1.3}, "250 °C": {"prefactor_THz": 3.2, "log10_of_the_rate_per_second": {"r²SCAN": 4.0, "HSE06": 4.6, "DD-PBE0": 4.6, "HISS": 4.9, "HSE06, relaxed": 4.5}, "range_in_decades": 0.9, "H's_rate_over_D's": 1.3}, "400 °C": {"prefactor_THz": 3.5, "log10_of_the_rate_per_second": {"r²SCAN": 6.0, "HSE06": 6.4, "DD-PBE0": 6.4, "HISS": 6.6, "HSE06, relaxed": 6.3}, "range_in_decades": 0.6, "H's_rate_over_D's": 1.2}}, "notes": ["Its rates, and H's over D's (in r²SCAN), count the other saddle given too, while the barrier and the prefactor beside them are those of r²SCAN's highest alone. A height over it is from single points at both saddles, as the search left them, with spin tested only at a narrow gap. Relaxed HSE06 takes HSE06's."]}, {"hop": "the proton moves to another O", "saddles_on_the_way": 2, "H_moves_Å": [3.36], "film's_change": {"furthest_move": "O by 1.13 Å", "move_over_0.5_Å": "9 O, 4 In and 1 Zn", "bonds_broken": "3 In–O and 1 Zn–O", "bonds_made": "5 In–O"}, "saddle": {"its_unstable_mode_moves_most": "H", "hydrogen": [{"nearest_O_Å": 0.966, "next_O_Å": 2.39, "between_those_O_Å": 2.94, "nearest_O's_metals": "Ga at 1.96 Å (4 O), In at 2.09 Å (4 O)", "Bader_charge_e": 0.55}], "atoms_within_3.5_Å_of_the_moving_H_xyz": "H 0.00 0.00 0.00; O 0.71 0.39 -0.52; O -0.24 0.85 2.22; Ga 0.27 2.29 -0.75; In 2.35 0.02 0.73; O -1.88 -1.61 0.23; In -2.38 0.39 -0.62; O -1.47 2.17 -0.19; In -1.48 -0.90 2.18; O -1.76 -0.32 -2.51; O 2.36 -2.02 1.13; O -2.95 0.60 1.58; O 0.28 2.31 -2.60", "imaginary_wavenumber_cm⁻¹": 346}, "end": {"hydrogen_is": "a hydroxyl", "hydrogen": [{"nearest_O_Å": 0.97, "next_O_Å": 2.45, "between_those_O_Å": 3.24, "nearest_O's_metals": "Ga at 2.00 Å (4 O), In at 2.11 Å (5 O)", "Bader_charge_e": 0.58}]}, "end_over_the_start_eV": {"r²SCAN": 0.18, "HSE06": 0.24, "DD-PBE0": 0.24, "HISS": 0.31, "HSE06, relaxed": 0.25}, "barrier_eV": {"r²SCAN": 0.9, "HSE06": 0.82, "DD-PBE0": 0.81, "HISS": 0.77, "HSE06, relaxed": 0.83}, "barrier's_range_across_methods": {"eV": 0.13, "percent_of_their_mean": 15}, "zero-point_change_eV": 0.02, "rates": {"100 °C": {"prefactor_THz": 6.2, "log10_of_the_rate_per_second": {"r²SCAN": 0.7, "HSE06": 1.7, "DD-PBE0": 1.8, "HISS": 2.4, "HSE06, relaxed": 1.5}, "range_in_decades": 1.7, "H's_rate_over_D's": 1.3}, "250 °C": {"prefactor_THz": 7.5, "log10_of_the_rate_per_second": {"r²SCAN": 4.3, "HSE06": 4.9, "DD-PBE0": 5.0, "HISS": 5.5, "HSE06, relaxed": 4.8}, "range_in_decades": 1.2, "H's_rate_over_D's": 1.3}, "400 °C": {"prefactor_THz": 8.4, "log10_of_the_rate_per_second": {"r²SCAN": 6.2, "HSE06": 6.7, "DD-PBE0": 6.8, "HISS": 7.2, "HSE06, relaxed": 6.7}, "range_in_decades": 1.0, "H's_rate_over_D's": 1.3}}}]}, {"charge": "−1", "start": {"hydrogen_is": "H on metal", "hydrogen": [{"nearest_O_Å": 2.535, "its_metals": "Zn at 1.64 Å (3 O), In at 1.98 Å (6 O), In at 2.44 Å (6 O)", "Bader_charge_e": -0.45}]}, "search": "43 relaxations at neighbouring places, 14 NEBs and 20 saddles", "ionising": "It can give electrons to the conduction band, as it becomes a hydroxyl. In r²SCAN the lowest such way found has its top 0.88 eV over the start. That is only an upper bound, and has no rate, since the band lies well over its true edge at this k-point.", "hops": [{"hop": "H moves among the metals", "saddles_on_the_way": 2, "H_moves_Å": [3.28], "film's_change": {"furthest_move": "O by 1.66 Å", "move_over_0.5_Å": "5 O and 3 Zn", "bonds_broken": "3 In–O, 1 Ga–O and 2 Zn–O", "bonds_made": "1 In–O, 1 Ga–O and 4 Zn–O"}, "saddle": {"its_unstable_mode_moves_most": "H", "hydrogen": [{"nearest_O_Å": 2.407, "its_metals": "Zn at 1.57 Å (3 O)", "Bader_charge_e": -0.39}], "atoms_within_3.5_Å_of_the_moving_H_xyz": "H 0.00 0.00 0.00; Zn 1.17 -0.76 -0.71; O 0.64 1.75 1.53; In -0.32 0.07 2.43; In 0.18 2.42 -0.41; O 2.07 0.94 -1.29; O -0.28 -1.99 1.72; O -0.47 -2.07 -1.59; O -2.08 0.86 1.59; O -1.79 1.95 -1.34; Zn -0.35 -3.12 0.09; In -3.22 1.07 -0.15; O 2.31 -2.15 -1.46; Ga -2.27 -1.79 -1.95", "imaginary_wavenumber_cm⁻¹": 151}, "end": {"hydrogen_is": "H on metal", "hydrogen": [{"nearest_O_Å": 2.568, "its_metals": "In at 1.82 Å (5 O)", "Bader_charge_e": -0.45}]}, "end_over_the_start_eV": {"r²SCAN": -0.4, "HSE06": -0.52, "DD-PBE0": -0.54, "HISS": -0.61, "HSE06, relaxed": -0.51}, "barrier_eV": {"r²SCAN": 0.87, "HSE06": 0.91, "DD-PBE0": 0.91, "HISS": 0.97, "HSE06, relaxed": 0.88}, "barrier's_range_across_methods": {"eV": 0.1, "percent_of_their_mean": 11}, "zero-point_change_eV": -0.04, "rates": {"100 °C": {"prefactor_THz": 250.0, "log10_of_the_rate_per_second": {"r²SCAN": 2.6, "HSE06": 2.1, "DD-PBE0": 2.0, "HISS": 1.3, "HSE06, relaxed": 2.6}, "range_in_decades": 1.3, "H's_rate_over_D's": 1.1}, "250 °C": {"prefactor_THz": 240.0, "log10_of_the_rate_per_second": {"r²SCAN": 6.0, "HSE06": 5.6, "DD-PBE0": 5.6, "HISS": 5.0, "HSE06, relaxed": 5.9}, "range_in_decades": 0.9, "H's_rate_over_D's": 1.1}, "400 °C": {"prefactor_THz": 240.0, "log10_of_the_rate_per_second": {"r²SCAN": 7.9, "HSE06": 7.6, "DD-PBE0": 7.5, "HISS": 7.1, "HSE06, relaxed": 7.8}, "range_in_decades": 0.7, "H's_rate_over_D's": 1.1}}}, {"hop": "H moves among the metals", "saddles_on_the_way": 3, "H_moves_Å": [4.04], "film's_change": {"furthest_move": "O by 1.72 Å", "move_over_0.5_Å": "4 O and 2 Zn", "bonds_broken": "3 In–O and 1 Zn–O", "bonds_made": "1 In–O and 3 Zn–O"}, "saddle": {"its_unstable_mode_moves_most": "H", "hydrogen": [{"nearest_O_Å": 2.114, "its_metals": "In at 1.76 Å (5 O)", "Bader_charge_e": -0.33}], "atoms_within_3.5_Å_of_the_moving_H_xyz": "H 0.00 0.00 0.00; In -0.65 -1.50 0.66; O 1.88 -0.55 -0.80; Zn -1.16 -0.01 -1.96; O -2.38 -0.68 -0.51; O -1.46 -0.08 2.21; O 1.37 2.34 -0.36; In 2.57 0.93 0.60; O -1.74 2.45 -0.25; In -2.75 0.99 0.88; O 1.79 0.36 2.50; O -0.46 1.65 -2.79; O -0.03 -1.34 -3.03; O 1.31 -2.56 1.67; O -0.98 -3.09 -0.79; Ga -0.10 3.38 0.21; In 0.02 1.19 3.20; In 2.66 -2.25 0.07; Zn 1.44 2.23 -2.26"}, "end": {"hydrogen_is": "H on metal", "hydrogen": [{"nearest_O_Å": 2.298, "its_metals": "In at 1.77 Å (4 O), In at 2.04 Å (6 O)", "Bader_charge_e": -0.46}]}, "end_over_the_start_eV": {"r²SCAN": 0.35, "HSE06": 0.26, "DD-PBE0": 0.25, "HISS": 0.2, "HSE06, relaxed": 0.26}, "barrier_eV": {"r²SCAN": 1.01, "HSE06": 0.92, "DD-PBE0": 0.93, "HISS": 0.95}, "barrier's_range_across_methods": {"eV": 0.08, "percent_of_their_mean": 9}, "notes": ["At the saddle, in r²SCAN, the highest filled level lies over the conduction edge or within 0.3 eV of it, so in a larger cell the band may take its electrons.", "At the saddle, a run in relaxed HSE06 failed.", "It has no rates, as the start or the saddle has another imaginary mode, or the saddle none."]}]}], "note_on_the_runs": "A run of rough relaxations has up to four, with the time of all and the steps of the longest.", "run_times": ["rough r²SCAN relaxations of a search, in our DFT code, 16 runs (172 atoms): 138 to 691 s each on 8 vCPUs (AMD EPYC).", "rough r²SCAN bands, with their saddles and descents, in our DFT code, 44 runs (172 atoms): 165 to 4,256 s each on 8 vCPUs (AMD EPYC, Intel Xeon).", "r²SCAN saddle search and single point, in our DFT code, 6 runs (172 atoms): 258 to 351 s each on 8 vCPUs (AMD EPYC, Intel Xeon).", "single points in HSE06, DD-PBE0, HISS, with the search for lower states, in our DFT code, 9 runs (172 atoms): 40 to 102 s each on one H200.", "HSE06 saddle search and single point, in our DFT code (172 atoms): 36 s on one H100.", "r²SCAN relaxation and single point, in our DFT code, 5 runs (172 atoms): 238 to 352 s each on 8 vCPUs (AMD EPYC).", "HSE06 relaxation and single point, in our DFT code, 5 runs (172 atoms): 22 to 35 s each on one H200.", "the whole cell's rough r²SCAN force constants, by finite differences, in our DFT code, 6 runs (172 atoms): 188 to 208 s each on one H200.", "single points in HSE06, DD-PBE0, HISS, with the search for lower states, in our DFT code (172 atoms): 55 s on one H100.", "HSE06 saddle search and single point, in our DFT code, 3 runs (172 atoms): 33 to 43 s each on one H200.", "the whole cell's rough r²SCAN force constants, by finite differences, in our DFT code, 3 runs (172 atoms): 203 to 282 s each on one H100.", "single points in r²SCAN, HSE06, DD-PBE0, HISS, with the search for lower states, in our DFT code, 4 runs (172 atoms): 42 to 51 s each on one H100."]}